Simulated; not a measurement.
{"formula": "Ba3Sr3AgIn2", "space_group": "P-62m", "property": "orbital make-up of the electronic states", "method": {"name": "r²SCAN, with Löwdin's projections of the states", "program": "our DFT code", "known_error": "In our tests on 61 crystals, our DFT code and VASP agreed within 0.05 eV on a centre and 1 point on a share nine times in ten, but another choice of orbitals often changes a share by 10 to 60% of itself, and typically moves a centre by 0.1 eV, or by 0.3 for an early metal's d and 0.7 for a metal's p."}, "notes": ["Our DFT code projects the states on free atoms' orbitals, made orthogonal by Löwdin's method, and our own script averages over energy, so counts and shares are approximate.", "A shell's centre is the mean energy of the middle 80% of its filled states, over all its element's atoms, and its marks are the means around their 10% and 90% points. Its count includes its share of the bonds, so a formally empty shell has one too.", "Energies are from the Fermi level, and states are counted down to −12 eV, or −17 for Ba 5p, In 5s and In 5p. A shell may have gaps between its marks, so its centre is a mean and needn't be a level. Weight in a distant band can pull a mark far out, and the centre too.", "Densities of states are of both spins, and are converged to about 5%, except beside narrow peaks and in dips. Those at the Fermi level are averaged over about 0.1 eV, so beside a steep edge they take in its tail.", "The rest of the states lies in shells that aren't named, such as most elements' outer s, or in no orbital, as between the atoms. Most metals' empty p shells aren't projected on, so their neighbours' counts and shares take in part of that weight.", "The empty d shells of Ba and Sr are projected on for the shares, and not for the counts.", "The d shells of Ba and Sr are wide enough to take in part of the neighbours' states, so their weight at the Fermi level can be too high.", "These states are calculated without spin–orbit coupling, which would split Ba 5p and In 5p.", "The remaining notes are on the crystal's structure and ground state.", "r²SCAN can give a metal moments that are too large, or that the real one lacks, and can choose the wrong order."], "structure": {"cell": {"a": 9.726, "c": 4.616}, "sites": [["Ba", "3f", 0.2533, 0, 0], ["Sr", "3g", 0.585, 0, 0.5], ["Ag", "1b", 0, 0, 0.5], ["In", "2c", "1/3", "2/3", 0]], "relaxed_in": "r²SCAN", "starting_structure": "a calculated one from the Alexandria database"}, "values": {"filled_shells": {"Ba 5p": {"electrons_per_atom": 6.0, "centre_eV": -14.39, "lower_mark_eV": -14.6, "upper_mark_eV": -14.2}, "Ag 4d": {"electrons_per_atom": 9.9, "centre_eV": -5.04, "lower_mark_eV": -5.2, "upper_mark_eV": -4.9}, "In 5s": {"electrons_per_atom": 1.7, "centre_eV": -4.93, "lower_mark_eV": -5.4, "upper_mark_eV": -3.0}, "In 5p": {"electrons_per_atom": 3.3, "centre_eV": -0.86, "lower_mark_eV": -1.8, "upper_mark_eV": -0.2}}, "states_at_the_fermi_level_per_eV_per_atom": 0.76, "mean_states_per_eV_per_atom_in_ranges_from_the_fermi_level": {"−1.5 to 0 eV": 0.75, "−0.3 to 0 eV": 0.95, "0 to 0.3 eV": 0.81, "0 to 1.5 eV": 1.18}, "shares_at_the_fermi_level_percent": {"Ba 5d": 40, "In 5p": 26, "Sr 4d": 21, "In 5s": 1, "the rest": 13}, "states_at_the_fermi_level_per_eV_per_atom_of_its_element": {"Ba 5d": 0.91, "Sr 4d": 0.47, "Ag 4d": 0.017, "In 5s": 0.028, "In 5p": 0.89}}, "ground_state": {"method": "r²SCAN", "program": "our DFT code", "energy_above_hull_meV_per_atom": 99, "magnetic_order": "ferromagnetic"}, "notes_on_the_results": {"notes": ["Within 1.5 eV of the Fermi level the density of states, per eV and atom and averaged over about 0.1 eV, is highest (1.84) at +0.80 eV. Within 1.5 eV of the Fermi level it is lowest (0.34) at −0.90 eV."]}, "run_times": {"this_property": ["Our DFT code, r²SCAN single point with density of states, 2 runs (9 atoms, 200 k-points, 896-point k-mesh for the density of states, spin-polarised): 68 to 93 s each on 16 vCPUs (AMD EPYC).", "Of these, the runs added for the analysis of the shells (methods run: r²SCAN) used 18 vCPU-minutes.", "Of these, the runs added for the analysis of the Fermi level (methods run: r²SCAN) used 25 vCPU-minutes.", "A calculation may also rest on runs that weren't added for it."]}}